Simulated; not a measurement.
{"formula": "CsRb2Mg2Cl7", "space_group": "I4/mmm", "property": "relaxed structure and formation energy", "method": {"name": "r²SCAN+rVV10", "program": "dft"}, "notes": ["A learned potential took the relaxation's first steps, and DFT finished it. No distortion of lower symmetry was looked for, except any that an order of spins or orbitals brings, so the crystal may be unstable against one.", "The hull is built from a list of measured and predicted phases of these elements, in the same method. Most of those were relaxed by a learned potential and then loosely by DFT, which in a few left the potential's cell as it was.", "A label such as Cl1 counts that element's sites, in the structure's order.", "The formation energy is relative to bcc Cs, bcc Rb, hcp Mg and Cl₂ molecules.", "Our list of phases has no other structure of this formula, so none was compared.", "The gap of a halide in r²SCAN+rVV10 is typically 25 to 35% too narrow, by our tests."], "values": {"formation_energy_eV_per_atom": -2.322, "energy_above_hull_meV_per_atom": 5, "cohesive_energy_eV_per_atom": 3.59, "band_gap_eV": 5.45, "gap_is_direct": false, "least_direct_gap_eV": 5.7, "density_g_per_cm3": 3.06, "volume_Å3_per_atom": 27.19, "magnetic_order": "none", "dimensions_of_bonding": 3, "is_polar": false, "nearest_neighbours_Å": {"Mg–Cl": 2.47, "Rb–Cl": 3.23, "Cs–Cl": 3.53}, "neighbours": {"Cs": "12 Cl (4 at 3.53 and 8 at 3.55 Å) [CsCl₁₂ cuboctahedron]", "Rb": "9 Cl (1 at 3.23, 4 at 3.37 and 4 at 3.54 Å)", "Mg": "6 Cl (1 at 2.47, 4 at 2.50 and 1 at 2.57 Å) [MgCl₆ octahedron]", "Cl1": "2 Mg at 2.57 Å (180° apart) and 4 Cs at 3.53 Å", "Cl2": "1 Mg at 2.47 Å and 5 Rb (1 at 3.23 and 4 at 3.54 Å)", "Cl3": "2 Mg at 2.50 Å (178° apart), 2 Rb at 3.37 Å and 2 Cs at 3.55 Å"}, "lowest_mixture_of_other_formulas": [{"formula": "Rb2MgCl4", "space_group": "I4/mmm", "share_of_atoms": 0.583, "formation_energy_eV_per_atom": -2.31, "structure_is_from": "the Materials Project"}, {"formula": "CsMgCl3", "space_group": "P6_3/mmc", "share_of_atoms": 0.417, "formation_energy_eV_per_atom": -2.352, "structure_is_from": "the Materials Project"}], "energy_above_that_mixture_meV_per_atom": 5}, "structure": {"cell": {"a": 4.997, "c": 26.132}, "sites": [["Cs", "2a", 0, 0, 0], ["Rb", "4e", 0, 0, 0.1833], ["Mg", "4e", 0, 0, 0.4016], ["Cl", "2b", 0, 0, 0.5], ["Cl", "4e", 0, 0, 0.3071], ["Cl", "8g", 0, 0.5, 0.0967]], "relaxed_in": "r²SCAN+rVV10", "before_relaxation": {"source": "a calculated one from the Alexandria database", "space_group": "I4/mmm", "cell": {"a": 5.105, "c": 26.581}, "sites": [["Cs", "2a", 0, 0, 0], ["Rb", "4e", 0, 0, 0.1832], ["Mg", "4e", 0, 0, 0.4017], ["Cl", "2b", 0, 0, 0.5], ["Cl", "4e", 0, 0, 0.3084], ["Cl", "8g", 0, 0.5, 0.0965]]}}, "notes_on_the_results": {"notes": ["Through its 6 Cl, Mg shares corners with 5 Mg (Mg–Cl–Mg 178 to 180°). That count leaves out Cs and Rb.", "No moments survive from a start with parallel spins.", "The band gap is indirect, from the zone-boundary point k = (0.5, 0.5, 0) to Γ. The least direct gap lies at Γ. Here k is in the reciprocal axes of the conventional cell."], "on_the_method": {"known_error": "On compounds with a large volume per atom in our tests, it missed measured formation enthalpies by 0.06 eV per atom and volumes by 1.7% on average. Its competing phases and elements may have used any of our builds. Put on one zero, their energies agreed within 0.13 meV per atom in nine of ten, but about one magnetic run in fifty ended in another state."}}, "run_times": {"relaxation_and_ground_state": ["The learned potential PET-MAD, first guess at the structure, which DFT may not use (12 atoms): 11 s on 4 vCPUs (AMD EPYC).", "r²SCAN+rVV10 single point, 2 runs (12 atoms): 7 s (25 k-points, spin-polarised) and 7 s (128 k-points) on 4 vCPUs (AMD EPYC).", "r²SCAN+rVV10 relaxation (12 atoms, 25 k-points, 5 steps): 9 s on 4 vCPUs (AMD EPYC).", "r²SCAN+rVV10 single point with band energies (12 atoms, 49 k-points, bands at 49 k-points): 6 s on 16 vCPUs (Intel Xeon).", "r²SCAN+rVV10 single point with band energies (12 atoms, 49 k-points, bands at 14 k-points): 6 s on 4 vCPUs (AMD EPYC).", "Together these used 4.3 vCPU-minutes."]}}